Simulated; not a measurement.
{"formula": "Y5V2O12", "space_group": "C2/m", "property": "orbital make-up of the electronic states", "method": {"name": "r²SCAN+U (U = 1 eV on V), with Löwdin's projections of the states", "program": "our DFT code", "known_error": "In our tests on eleven compounds of Cr to Ni, VASP's U, which acts on other orbitals than our DFT code's, gave the d states 1 to 9 points more of the valence edge, in one made the lowest empty state another band's, and moved the d states' centre up by up to 0.4 eV and the anion's p down by up to 0.6 in the five where those were compared, while another choice of orbitals often changes a share by 10 to 60% of itself."}, "notes": ["Our DFT code projects the states on free atoms' orbitals, made orthogonal by Löwdin's method, and our own script averages over energy, so counts and shares are approximate.", "A shell's centre is the mean energy of the middle 80% of its filled states, over all its element's atoms, and its marks are the means around their 10% and 90% points. Its count includes its share of the bonds, so a formally empty shell has one too.", "What a shell has below the lowest energy that is counted, as in the 2s bands of N, O and F, is left out, so its count can be short.", "Energies are from the valence-band top, and states are counted down to −12 eV. A shell may have gaps between its marks, so its centre is a mean and needn't be a level. Weight in a distant band can pull a mark far out, and the centre too.", "The U lowers the filled states of the shell that it acts on and raises the empty ones, so these figures depend on its size.", "The shares of the highest filled and the lowest empty state are means over any states that are degenerate with them. Those within 0.3 eV can differ, since a flatter band nearby can outweigh that state.", "The rest of the states lies in shells that aren't named, such as most elements' outer s, or in no orbital, as between the atoms. Most metals' empty p shells aren't projected on, so their neighbours' counts and shares take in part of that weight.", "The d shell of Y is wide enough to take in part of the neighbours' states, so its weight in the filled states can be too high.", "The remaining notes are on the crystal's structure and ground state.", "r²SCAN+U can choose the wrong magnetic order, or give one to a crystal that really has none.", "A U can give moments to a compound with one d electron that really has none, as it does the metal SrVO₃, and VO₂, whose ions really pair."], "caution": "The crystal's structure or ground state is in some doubt; see the notes after the results.", "structure": {"cell": {"a": 12.128, "b": 5.733, "c": 7.27, "beta": 107.52}, "sites": [["Y", "2a", 0, 0, 0], ["Y", "4i", 0.3068, 0, 0.1421], ["Y", "4i", 0.3113, 0, 0.6699], ["V", "4h", 0, 0.2318, 0.5], ["O", "4i", 0.001, 0, 0.6844], ["O", "4i", 0.4997, 0, 0.323], ["O", "8j", 0.1537, 0.2504, 0.0766], ["O", "8j", 0.1582, 0.2572, 0.5781]], "relaxed_in": "r²SCAN+U (U = 1 eV on V)", "starting_structure": "a calculated one from the Alexandria database"}, "values": {"filled_shells": {"Y 4d": {"electrons_per_atom": 1.1, "centre_eV": -3.14, "lower_mark_eV": -4.9, "upper_mark_eV": -1.7}, "V 3d": {"electrons_per_atom": 2.9, "centre_eV": -4.13, "lower_mark_eV": -5.4, "upper_mark_eV": -0.7}, "O 2p": {"electrons_per_atom": 4.9, "centre_eV": -2.85, "lower_mark_eV": -4.9, "upper_mark_eV": -1.4}}, "shares_within_0.3_eV_of_the_valence_band_top_percent": {"V 3d": 72, "O 2p": 24, "Y 4d": 2, "the rest": 3}, "shares_within_0.3_eV_of_the_conduction_band_bottom_percent": {"V 3d": 78, "O 2p": 19, "Y 4d": 1, "the rest": 2}, "shares_of_the_highest_filled_state_percent": {"V 3d": 71, "O 2p": 26, "Y 4d": 1, "the rest": 2}, "shares_of_the_lowest_empty_state_percent": {"V 3d": 85, "O 2p": 13, "the rest": 2}}, "ground_state": {"method": "r²SCAN+U", "program": "our DFT code", "energy_above_hull_meV_per_atom": 11, "magnetic_order": "antiferromagnetic", "kind_of_order_is_decided_in_this_method": false}, "notes_on_the_results": {"notes": ["The remaining notes are on the crystal's structure and ground state.", "The magnetic order is undecided, since the lowest states are too close to rank with confidence.", "The gap depends on the order: in r²SCAN+U and on the same k-points, another state, with a net moment of 1.0 μB per formula unit, has a gap that is 0.13 eV narrower."]}, "run_times": {"this_property": ["Our DFT code, r²SCAN+U single point with density of states (38 atoms, 6×6×6 k-mesh, 11×11×11 k-mesh for the density of states, spin-polarised): 4.4 min on 16 vCPUs (AMD EPYC)."]}}